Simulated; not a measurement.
{"formula": "BaUO4", "space_group": "Pbcm", "property": "lattice thermal conductivity", "of": {"temperature_K": 300}, "method": {"name": "the phonons' Boltzmann equation with three-phonon, four-phonon and isotope scattering, and wave-like tunnelling between branches, on forces from r²SCAN", "program": "The DFT code, phono3py 4.13 and FourPhonon 1.3, with our own scripts for the force constants", "known_error": "In our test of r²SCAN near 300 K on 44 crystals that are bonded in three dimensions, it lay typically 13% above single crystals' measured values and 50% above polycrystals', and one in ten was off by a factor of 2."}, "notes": ["The crystal is taken as perfectly ordered, and any mixing of its elements on one kind of site, as in a solid solution, would usually lower the conductivity, and greatly if their masses differ widely.", "The conductivity is a mean over directions, for the perfect lattice as it is at 0 K, whether or not that survives to this temperature.", "The force constants were fitted to the forces in 58 randomly displaced supercells, with Born charges found by perturbation theory with r²SCAN.", "The strongest bonds set the cubic forces' share, which says little of a loosely held atom.", "The carriers' medians are weighted by the heat that each mode carries, and that of the free path needn't be the product of the other two. These medians follow whichever modes still carry the heat, so more scattering can raise them.", "Branches are counted from the lowest at each wavevector.", "The phonons' mesh has 225 wavevectors, and a listed mode's share of the heat is that of all its equivalent wavevectors together. The modes nearest Γ also stand for the longer waves that the mesh misses, so their shares, and those of the lowest frequencies, depend on the mesh.", "Tunnelling between branches is in the conductivity, and is left out of the shares of the heat and of the medians.", "An element's sites are numbered in the order in which the structure lists them.", "Wavevectors q are in the reciprocal axes of the conventional cell.", "The vibrations are calculated without spin–orbit coupling, which can shift them with such heavy atoms.", "The remaining notes are on the crystal's structure and ground state.", "Where empty 5f levels set the gap, that in r²SCAN can be far narrower than a hybrid functional's, and we haven't tested it against measurement.", "With spin–orbit coupling a gap in r²SCAN is usually too narrow, so it needn't be nearer the real one than the gap without."], "structure": {"cell": {"a": 5.795, "b": 8.146, "c": 8.249}, "sites": [["Ba", "4d", 0.4798, 0.1963, 0.25], ["U", "4a", 0, 0, 0], ["O", "4c", 0.1497, 0.25, 0], ["O", "4d", 0.1205, 0.527, 0.25], ["O", "8e", 0.2944, 0.5756, 0.5697]], "relaxed_in": "r²SCAN", "starting_structure": "a calculated one from the Materials Project"}, "values": {"conductivity_W_per_m_K": 2.8, "conductivity_by_axis_W_per_m_K": {"a": 2.0, "b": 3.2, "c": 3.1}, "isotopically_pure_conductivity_W_per_m_K": 2.8, "conductivity_in_100_nm_grains_W_per_m_K": 2.3, "conductivity_by_axis_within_one_100_nm_grain_W_per_m_K": {"a": 1.6, "b": 2.4, "c": 2.7}, "frequency_below_which_heat_is_carried_in_100_nm_grains_cm-1": {"50%": 73, "90%": 418}, "percent_of_heat_by_the_lowest_three_branches_in_100_nm_grains": 43, "lattice_thermal_diffusivity_mm2_per_s": 1.3, "isochoric_heat_capacity_MJ_per_m3_K": 2.13, "heat_carriers": {"median_free_path_nm": 11, "median_speed_km_per_s": 2.2, "median_lifetime_ps": 6.3, "percent_of_heat_capacity_that_carries_half_the_heat": 1.8}, "frequency_below_which_heat_is_carried_cm-1": {"50%": 52, "90%": 383}, "percent_of_heat_by_frequency_cm-1": {"0 to 100": 70, "100 to 200": 11, "200 to 300": 6, "300 to 400": 5, "400 to 500": 4, "500 to 600": 2, "over 600": 3}, "percent_of_heat_by_branch": {"1": 13, "2": 21, "3": 19, "4": 3, "5": 3, "6": 1, "7 to 72": 39}, "modes_that_carry_the_most_heat": [{"branch": 3, "at": "q = (0, 1/5, 0)", "equivalent_wavevectors": 2, "frequency_cm-1": 40, "speed_km_per_s": 4.6, "lifetime_ps": 33, "percent_of_heat": 5.6}, {"branch": 2, "at": "q = (0, 1/5, 1/5)", "equivalent_wavevectors": 4, "frequency_cm-1": 35, "speed_km_per_s": 2.8, "lifetime_ps": 31, "percent_of_heat": 3.1}, {"branch": 2, "at": "q = (1/9, 1/5, 1/5)", "equivalent_wavevectors": 8, "frequency_cm-1": 37, "speed_km_per_s": 2.8, "lifetime_ps": 16, "percent_of_heat": 2.7}, {"branch": 3, "at": "q = (1/9, 0, 0)", "equivalent_wavevectors": 2, "frequency_cm-1": 27, "speed_km_per_s": 4.1, "lifetime_ps": 28, "percent_of_heat": 2.7}, {"branch": 2, "at": "q = (1/9, 1/5, 0)", "equivalent_wavevectors": 4, "frequency_cm-1": 26, "speed_km_per_s": 2.5, "lifetime_ps": 34, "percent_of_heat": 2.6}, {"branch": 3, "at": "q = (0, 0, 1/5)", "equivalent_wavevectors": 2, "frequency_cm-1": 42, "speed_km_per_s": 4.8, "lifetime_ps": 13, "percent_of_heat": 2.4}, {"branch": 3, "at": "q = (1/9, 0, 1/5)", "equivalent_wavevectors": 4, "frequency_cm-1": 49, "speed_km_per_s": 4.5, "lifetime_ps": 7.1, "percent_of_heat": 1.7}, {"branch": 2, "at": "q = (0, 1/5, 0)", "equivalent_wavevectors": 2, "frequency_cm-1": 19, "speed_km_per_s": 2.3, "lifetime_ps": 40, "percent_of_heat": 1.7}], "heat_capacity_weighted_anharmonic_linewidth_percent_of_frequency": 2.5, "cubic_forces_at_classical_thermal_displacements_percent_of_harmonic": 16, "four_phonon_percent_of_heat_carrying_phonons_scattering": 11, "tunnelling_percent_of_conductivity": 12}, "ground_state": {"method": "r²SCAN", "program": "dft", "energy_above_hull_meV_per_atom": 0, "magnetic_order": "none"}, "notes_on_the_results": {"notes": ["The conductivity would be 11% higher without four-phonon scattering, and unchanged in the relaxation-time approximation.", "Our own correction for the longest sound waves, which phono3py's mesh samples poorly, gives 12% of the conductivity.", "The grains' walls are taken to scatter every phonon. The conductivity in grains includes 0.34 W/(m K) of tunnelling, which was calculated again with the walls' scattering added to the modes' widths. The values by axis within one grain include tunnelling.", "Tunnelling isn't calculated again for the mean values without four-phonon scattering and with one isotope of each element, but is held at 0.34 W/(m K).", "By the fitted force constants, the lowest optical mode at Γ is 55 cm⁻¹, with 59% of its kinetic energy on O (36% on O2 and 20% on O1) and 41% on Ba; and the lowest mode of the waves that double the cell, at q = (0, 1/2, 0), is 43 cm⁻¹, moving the atoms mostly along a, with 47% of its kinetic energy on U, 38% on Ba and 16% on O. A mode can be low because its atoms are heavy, so these shares needn't show which atom is held most loosely.", "A separate calculation of its harmonic spectrum, by frozen waves, found no imaginary mode at its own wavevectors."]}, "run_times": {"this_property": ["Drawing of randomly displaced supercells: 2 s on 4 vCPUs (Intel Xeon).", "r²SCAN single point, 62 runs: from 10 s (72 atoms, 4 k-points) to 54 s (120 atoms, 6 k-points) on 16 vCPUs (AMD EPYC), summing to 24 min.", "r²SCAN DFPT permittivity and Born charges with their ground state (24 atoms, 48 k-points, 192-point k-mesh for the field's response in a reduced basis): 4.3 min on 16 vCPUs (AMD EPYC).", "phono3py and FourPhonon, phonon Boltzmann transport with three-phonon scattering and randomly sampled four-phonon processes, after a fit of force constants to given forces (24 atoms, 225 three-phonon q-points): 5.0 min on 16 vCPUs (AMD EPYC).", "Together these used 8.8 vCPU-hours."]}}